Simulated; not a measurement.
{"material": "amorphous Zr₇₂Hf₁₄Al₇Ba₇ oxide", "family": "amorphous high-κ oxides", "design": {"base": "Zr", "second": "Al", "second_percent": 7, "third": "Hf", "third_percent": 14, "fourth": "Ba", "fourth_percent": 7, "nitrogen": 0}, "nominal_atomic_percent": {"Al": 2.42, "Ba": 2.42, "Hf": 4.84, "O": 65.46, "Zr": 24.87}, "method": "One cell of this glass, which learned potentials quenched from the melt and DFT then relaxed. One cell's values scatter about the glass's. Springs kept the hot anions from pairing. So fast a quench leaves more disorder than a real glass has, and the composition may really crystallise or unmix. VASP then calculated the cells in r²SCAN+rVV10 at one k-point, without spin. A cell counts as relaxed if no force is over 0.15 eV/Å. A learned potential proposes how the ions follow a strain or a field, and directions in which it slides are pinned. That can leave one cell's modulus a fifth too high. The moduli are Voigt's averages, an upper bound. Neighbours are counted within 1.32 times the cation's usual distance to its three nearest anions, and their means are over the cations. The mean bond length averages each kind of bond's median. The formation energy is from the elements' crystals and molecules, whose runs had their own cutoff and k-meshes, with no correction. The electrons' responses are plain r²SCAN's. The spectrum is of independent electrons on a finer mesh, with the empty bands raised by HSE06's shift. Tauc's line is fitted where α is 30,000 to 200,000 per cm, and no gap is given where it ends well below the cells' lowest transitions. The index is at 633 nm, from ε∞ in a finite field, with that spectrum's dispersion.", "check_against_measurements": {"summary": "Against measurements on dense films and bulk glasses of oxides and oxynitrides, this method's mean error, and its root-mean-square error in a change, were: density 1% low and 5% (45 cases); Young's modulus 18% low and 21% (29 cases); index 1% high and 3% (34 cases); dielectric constant κ 3% low and 37% (76 cases); Tauc gap 13% low and 23% (31 cases, and 1 with no value). Over amorphous materials of all sorts, they were 1% high and 2% for 50 bond lengths, and 1% high and 13% for 53 coordination numbers. No formation energy or thermal conductivity was compared.", "properties": {"density": {"bar": "met", "least_change_taken_as_resolved": "12%"}, "Young's modulus": {"bar": "missed, with an error in a change of 21% (23% among films), against a bar of 11% and 64% for predicting no change", "least_change_taken_as_resolved": "26%"}, "refractive index": {"bar": "missed, with an error in a change of 4.1% among films, against a bar of 3.5% and 19% for predicting no change", "least_change_taken_as_resolved": "7%"}, "dielectric constant κ": {"bar": "missed, with an error in a change of 37% (45% among films), against a bar of 15% and 90% for predicting no change", "least_change_taken_as_resolved": "57%"}, "Tauc gap": {"bar": "missed, with an error in a change of 23%, against a bar of 9% and 39% for predicting no change", "least_change_taken_as_resolved": "26%"}, "mean bond length": {"bar": "missed, with an error in a change of 2.7% among films, against a bar of 2% and 22% for predicting no change", "least_change_taken_as_resolved": "4%"}, "mean coordination number": {"bar": "missed, with an error in a change of 13% (15% among films), against a bar of 10% and 69% for predicting no change", "least_change_taken_as_resolved": "17%"}}}, "known_limit": "In the comparison with measurements, five of nine films with much La or Zr had a calculated κ of 1.6 to 1.8 times the measured one, though two of LaLuO₃ had a third too little. So a rise in κ that comes from adding either may not be real.", "atoms_in_the_cell": {"Al": 2, "Ba": 2, "Hf": 5, "O": 65, "Zr": 25}, "density_g_per_cm3": 5.791, "youngs_modulus_gpa": 132.72, "mean_coordination": 6.382, "mean_bond_length_angstrom": 2.174, "formation_energy_ev_per_atom": -3.632, "bulk_modulus_gpa": 100.661, "shear_modulus_gpa": 51.834, "failures": [], "structure_from_the_learned_potential": {"cubic_cell_side_angstrom": 10.943, "positions_angstrom": {"Al": [[3.936, 10.567, 7.031], [6.162, 9.275, 3.65]], "Ba": [[8.5, 5.547, 9.092], [2.981, 7.528, 5.93]], "Hf": [[3.315, 4.185, 4.642], [10.6, 8.463, 7.847], [6.348, 1.79, 8.037], [10.395, 2.099, 8.416], [0.214, 3.718, 0.052]], "O": [[1.204, 7.174, 1.754], [1.251, 0.856, 4.066], [0.986, 8.993, 6.521], [4.335, 5.287, 6.056], [2.74, 1.292, 10.38], [10.432, 9.572, 4.342], [4.498, 1.28, 7.389], [8.527, 1.725, 7.702], [8.244, 8.753, 7.105], [9.931, 3.659, 4.343], [10.257, 4.173, 1.772], [9.392, 7.431, 1.595], [5.336, 2.529, 2.053], [5.886, 2.107, 9.898], [4.77, 0.282, 0.688], [7.514, 3.05, 0.702], [6.941, 1.443, 5.88], [1.129, 1.407, 7.303], [7.629, 10.068, 4.578], [0.753, 6.518, 4.55], [2.748, 3.039, 3.001], [1.225, 2.384, 1.246], [5.159, 10.847, 3.864], [1.41, 3.804, 5.047], [1.275, 3.302, 9.149], [3.644, 3.777, 8.293], [2.022, 8.712, 3.542], [2.854, 10.562, 5.639], [8.359, 5.129, 5.943], [7.409, 3.254, 4.109], [9.921, 8.304, 9.896], [7.183, 8.876, 2.118], [1.258, 7.517, 8.825], [7.332, 5.087, 2.138], [10.726, 1.2, 10.216], [10.068, 1.585, 2.447], [3.204, 7.993, 0.247], [0.875, 5.558, 10.476], [9.91, 6.821, 6.958], [4.971, 9.178, 6.845], [9.572, 0.994, 5.208], [1.292, 9.733, 10.789], [7.838, 10.721, 10.812], [5.082, 6.368, 1.322], [10.133, 10.525, 7.438], [4.954, 9.083, 9.67], [4.536, 2.685, 4.941], [3.828, 3.908, 0.397], [4.47, 8.708, 3.1], [10.008, 10.004, 1.626], [3.891, 6.38, 8.837], [9.153, 6.946, 4.16], [3.404, 5.823, 3.525], [7.096, 7.823, 10.146], [6.508, 6.786, 7.471], [1.417, 5.478, 7.033], [7.538, 1.093, 2.56], [6.009, 5.255, 9.966], [10.142, 3.625, 7.047], [9.66, 3.502, 9.773], [6.623, 7.589, 4.381], [6.891, 10.742, 8.043], [6.73, 3.703, 7.453], [2.987, 10.573, 8.525], [2.474, 0.119, 1.779]], "Zr": [[0.485, 0.4, 0.883], [3.113, 10.39, 3.587], [6.607, 1.13, 0.615], [0.717, 2.699, 3.4], [5.97, 1.773, 4.058], [3.429, 2.158, 1.24], [0.655, 10.846, 5.84], [5.21, 5.03, 7.763], [3.368, 10.162, 10.498], [5.776, 4.318, 0.819], [7.76, 6.923, 2.722], [9.153, 10.885, 3.358], [5.017, 7.129, 10.415], [8.57, 3.255, 2.429], [3.259, 7.306, 2.293], [6.375, 8.812, 8.209], [0.011, 7.823, 3.327], [8.457, 8.942, 0.36], [8.442, 3.079, 5.899], [7.948, 7.049, 5.901], [2.103, 5.264, 8.781], [0.814, 7.736, 10.771], [8.293, 10.789, 6.474], [10.774, 5.154, 5.728], [2.744, 1.895, 8.489]]}}, "structure_relaxed_by_dft": {"cubic_cell_side_angstrom": 10.92, "positions_angstrom": {"Al": [[3.922, 10.546, 7.011], [6.137, 9.257, 3.657]], "Ba": [[8.526, 5.558, 9.086], [2.969, 7.519, 5.919]], "Hf": [[3.288, 4.181, 4.646], [10.562, 8.474, 7.841], [6.333, 1.79, 8.03], [10.369, 2.052, 8.377], [0.209, 3.657, 0.022]], "O": [[1.186, 7.13, 1.748], [1.263, 0.856, 4.028], [0.971, 8.979, 6.507], [4.334, 5.285, 6.033], [2.759, 1.294, 10.35], [10.4, 9.549, 4.353], [4.497, 1.274, 7.364], [8.488, 1.722, 7.694], [8.264, 8.745, 7.124], [9.893, 3.657, 4.315], [10.268, 4.126, 1.768], [9.324, 7.385, 1.578], [5.327, 2.531, 2.054], [5.878, 2.121, 9.897], [4.774, 0.27, 0.693], [7.527, 3.03, 0.705], [6.91, 1.435, 5.879], [1.144, 1.405, 7.265], [7.599, 10.034, 4.595], [0.74, 6.498, 4.53], [2.736, 3.091, 2.975], [1.24, 2.36, 1.243], [5.148, 10.828, 3.847], [1.39, 3.781, 5.045], [1.276, 3.284, 9.117], [3.652, 3.773, 8.267], [2.001, 8.692, 3.513], [2.842, 10.535, 5.624], [8.366, 5.137, 5.952], [7.371, 3.271, 4.119], [9.901, 8.286, 9.882], [7.16, 8.89, 2.124], [1.244, 7.48, 8.793], [7.329, 5.051, 2.13], [10.727, 1.232, 10.218], [10.052, 1.554, 2.434], [3.183, 7.95, 0.239], [0.853, 5.519, 10.449], [9.909, 6.821, 6.941], [4.967, 9.165, 6.823], [9.549, 0.994, 5.192], [1.278, 9.714, 10.754], [7.846, 10.714, 10.78], [5.098, 6.356, 1.33], [10.122, 10.554, 7.462], [4.932, 9.068, 9.652], [4.486, 2.658, 4.925], [3.827, 3.911, 0.362], [4.452, 8.683, 3.126], [9.993, 9.942, 1.648], [3.889, 6.375, 8.807], [9.108, 6.954, 4.138], [3.4, 5.821, 3.531], [7.077, 7.819, 10.125], [6.506, 6.781, 7.455], [1.432, 5.456, 7.009], [7.524, 1.101, 2.578], [6.016, 5.252, 9.929], [10.136, 3.58, 7.023], [9.623, 3.474, 9.723], [6.59, 7.575, 4.383], [6.871, 10.724, 8.037], [6.723, 3.698, 7.426], [2.975, 10.55, 8.5], [2.478, 0.098, 1.749]], "Zr": [[0.486, 0.386, 0.905], [3.105, 10.371, 3.573], [6.602, 1.121, 0.63], [0.709, 2.718, 3.371], [5.95, 1.778, 4.062], [3.424, 2.177, 1.227], [0.664, 10.835, 5.818], [5.214, 5.037, 7.738], [3.353, 10.15, 10.483], [5.793, 4.296, 0.796], [7.692, 6.905, 2.713], [9.122, 10.847, 3.358], [5.008, 7.11, 10.397], [8.561, 3.25, 2.45], [3.24, 7.287, 2.293], [6.359, 8.798, 8.205], [10.909, 7.806, 3.311], [8.437, 8.921, 0.363], [8.405, 3.09, 5.905], [7.949, 7.059, 5.893], [2.105, 5.252, 8.768], [0.824, 7.705, 10.743], [8.277, 10.78, 6.472], [10.754, 5.138, 5.727], [2.751, 1.899, 8.46]]}}, "run_times": ["melt and quench on the learned potential PET-MAD-S 1.6 (with VASP's single points, to correct its pressure), 6 runs (99 to 101 atoms): 5,591 to 9,181 s each on 4 vCPUs (AMD EPYC).", "r²SCAN+rVV10 relaxation in VASP, 6 runs (99 to 101 atoms): 296 to 1,004 s each on 16 vCPUs (AMD EPYC, Intel Xeon).", "r²SCAN response to a field in VASP, 4 runs (99 to 101 atoms): 1,235 to 3,524 s each on 16 vCPUs (AMD EPYC, Intel Xeon).", "r²SCAN+rVV10 force constants in VASP, 4 runs (99 to 101 atoms): 612 to 1,666 s each on 16 vCPUs (AMD EPYC).", "r²SCAN+rVV10 elastic constants in VASP, 6 runs (99 to 101 atoms): 899 to 2,814 s each on 16 vCPUs (AMD EPYC, Intel Xeon).", "HSE06 levels in VASP, 4 runs (99 to 101 atoms): 208 to 420 s each on 16 vCPUs (AMD EPYC, Intel Xeon).", "r²SCAN optical spectrum in VASP, 4 runs (99 to 101 atoms): 786 to 1,373 s each on 16 vCPUs (AMD EPYC).", "r²SCAN response to a field in VASP (again, by damped steps, as the Born charges had missed their sum rule) (101 atoms): 3,836 s on 16 vCPUs (AMD EPYC)."]}